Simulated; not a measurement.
{"formula": "LiTaO3", "space_group": "R3c", "property": "a dopant's or impurity's charge states, levels and formation energy", "of": {"defect": "Al on Li's site"}, "series": ["Guests on Li's site in LiTaO3 (R3c)", "Al on Li's site in different crystals"], "results": {"r²SCAN": {"method": {"name": "r²SCAN supercell at one k-point, searched from several starting structures in PBEsol, corrected for its size, and set against HSE06's band edges, with the energies of the states that are stable or nearly so from a larger supercell of 190 atoms", "program": "VASP 6.6.1 for the supercells and the alignment of the band edges, and our DFT code for the host's permittivities, gap in HSE06 and competing phases, with our own scripts for the search, the relaxations and the size correction", "known_error": "As it's run here, against 16 measured levels of s and p elements on a site (12 in Si or Ge), this method was 0.09 eV off on average, or 7% of the gap (34% at worst), where guessing mid-gap is 31% off. That passed our mark. It gave no value for 2 more. The tests of the method as it's run here weren't blind: the calculation, and our rules for which values count, were refined after results on those cases had been seen, though nothing was fitted to them. Formation energies were checked only for 8 interstitial 3d metals in Si, and were 0.43 eV (16%) from measured ones on average, and mostly too low.", "formation_energies": "They are VASP's, all raised by 0.02 eV, which is our DFT code's difference from it on single points at a charge of +2, each with its own elements. That is because VASP's PAW files here are lighter."}, "values": {"host_band_gap_in_HSE06_eV": 5.44, "stable_charges": [2, 1], "further_charges_may_be_stable": true, "transition_levels": [{"charges": "+2/+1", "above_valence_band_eV": null, "below_conduction_band_eV": null}], "formation_energy_with_fermi_level_at_valence_band_top_eV": {"+2": -8.06, "+1": null}, "formation_energy_with_fermi_level_in_mid_gap_eV": -2.62, "growth_for_these_energies": {"favours_the_defect": "most", "chemical_potentials_from_elements_at_0_K_eV": {"Al": -1.86, "Li": -1.64}, "in_equilibrium_with": ["solid LiTa₄O₈ (structure by analogy)", "solid LiAl₅O₈ from the Materials Project"]}, "unpaired_electrons": {"+2": 0, "+1": 1}}, "bader_charges": {"method": "Bader's partition of r²SCAN's density in our DFT code, on VASP's structures and spins, in units of e. They are usually much smaller than formal charges.", "by_the_cell's_charge": {"+2": {"guest": 2.6, "atom_that_it_replaces": 0.91, "nearest_neighbours": [{"element": "O", "count": 6, "mean_charge": -1.42, "in_the_perfect_crystal": -1.32}]}}}, "second_code": {"method": "Our DFT code repeated the stable states in r²SCAN as single points on VASP's structures and spins, with its own PAW files and its own energies of the elements. It then searched each for a lower electronic state, with the spin free and the atoms held. The structures, the band edges, any change in a larger supercell and any hydrogen-like estimate are taken from the first calculation, so those aren't checked. For a localised carrier only the closed shell at its structure was repeated, since its energy is taken from that.", "formation_energy_from_the_elements_in_mid_gap": {"VASP_eV": -2.87, "dft_eV": -2.85, "difference_as_percent": 0.8}, "search_by_charge": {"+2": "It found no state more than 0.05 eV lower."}}}, "HSE06": {"method": {"name": "HSE06 supercell at one k-point, with the atoms relaxed from where r²SCAN left them after a search in PBEsol, and corrected for its size, with r²SCAN's changes of energy in a larger supercell of 190 atoms", "program": "Our DFT code, after the semilocal runs in VASP 6.6.1, with our own scripts for the search, the relaxations and the size correction", "known_error": "As it's run here, against 18 measured levels of s and p elements on a site (13 in Si or Ge), this method was 0.08 eV off on average, or 9% of the gap (36% at worst), and mostly too high, where guessing mid-gap is 32% off. That passed our mark. The tests of the method as it's run here weren't blind: the calculation, and our rules for which values count, were refined after results on those cases had been seen, though nothing was fitted to them."}, "values": {"host_band_gap_eV": 5.43, "stable_charges": null, "transition_levels": [{"charges": "+2/+1", "above_valence_band_eV": null, "below_conduction_band_eV": null}, {"charges": "+1/0", "above_valence_band_eV": null, "below_conduction_band_eV": null}]}}, "DD-RSH-CAM": {"method": {"name": "DD-RSH-CAM supercell at one k-point, with the atoms relaxed from where r²SCAN left them after a search in PBEsol, and corrected for its size, with r²SCAN's changes of energy in a larger supercell of 190 atoms", "program": "Our DFT code, after the semilocal runs in VASP 6.6.1, with our own scripts for the search, the relaxations and the size correction", "known_error": "As it's run here, against 16 measured levels of s and p elements on a site (13 in Si or Ge), this method was 0.10 eV off on average, or 10% of the gap (42% at worst), and mostly too high, where guessing mid-gap is 31% off. That passed our mark. It gave no value for 2 more. The tests of the method as it's run here weren't blind: the calculation, and our rules for which values count, were refined after results on those cases had been seen, though nothing was fitted to them."}, "values": {"host_band_gap_eV": 6.54, "stable_charges": [2, 1, 0], "further_charges_may_be_stable": true, "transition_levels": [{"charges": "+2/+1", "above_valence_band_eV": 5.91, "below_conduction_band_eV": 0.63}, {"charges": "+1/0", "above_valence_band_eV": null, "below_conduction_band_eV": null}], "capture_of_a_carrier": {"charge_before": 1, "captures": "hole", "zero_phonon_line_eV": 5.91, "relaxation_energy_eV": 0.79, "mean_phonon_energy_meV": 100, "huang_rhys_factor": 7.9, "classical_barrier_to_nonradiative_capture_eV": 8.36, "emission_peak_if_radiative_eV": 5.13, "emission_width_at_300_K_eV": 0.67}}}}, "agreement": "The functionals r²SCAN and DD-RSH-CAM agree that this defect can turn positive (a donor level), but not on its charges: in r²SCAN it is stable at a charge of +2 and +1; in DD-RSH-CAM at +2, +1 and 0. A level counts here however deep it is, and needn't dope the crystal. In r²SCAN a state at a disputed charge isn't counted, so that difference may not be real. Further charges may be stable in each. The defect has no settled list of charges in HSE06. No level has a value in two of them. Levels that aren't settled in r²SCAN, HSE06 and DD-RSH-CAM are left out of this comparison, and may differ more. These results aren't independent: the hybrids start from r²SCAN's structures and spins, or from each other's, and try no other charge, and r²SCAN takes HSE06's band edges.", "formation_energy_from_the_elements_in_mid_gap": {"about": "The guest comes from its element at 0 K, and any atom that it replaces returns to its own, so no compound limits their chemical potentials. The Fermi level is in the middle of HSE06's gap, and each method has its own lowest charge there. The elements have r²SCAN's structures and magnetic orders in each method, but for weak moments and moves worth under 0.05 eV, and any change that r²SCAN found in a larger supercell is added in each. Unless it's noted otherwise, the r²SCAN and rev-vdW-DF2 values are VASP's, shifted by our DFT code's difference from it on single points in r²SCAN. The HSE06 value comes from the same code and supercells as its levels, with no dispersion forces. The rev-vdW-DF2 value comes from single points in VASP on r²SCAN's structures and spins, at each charge within 0.5 eV of the lowest in r²SCAN. HSE06's and rev-vdW-DF2's formation energies haven't been checked against measurements.", "r²SCAN": {"program": "VASP, shifted towards our DFT code", "charge": 2, "energy_eV": -2.85}, "HSE06": {"program": "our DFT code", "charge": 2, "energy_eV": -2.9, "by_charge_with_fermi_level_at_valence_band_top_eV": {"+2": -8.32}}, "rev-vdW-DF2": {"program": "VASP, shifted towards our DFT code", "charge": 2, "energy_eV": -2.61}, "agreement": {"on_the_sign": "they agree", "spread_eV": 0.29, "spread_as_percent_of_the_mean_size": 10}}, "explaining_quantities": {"about": "These are for the first supercell, and the charges that came out stable, except those whose energy is only an estimate. Each functional relaxes from the last one's structure, and stops once it's predicted to gain under 8 meV more (16 in r²SCAN, after its first step), so distances may be a few hundredths of an Å off its own minimum, or still the last one's. One k-point can split bonds that should be equal, by as much as 6% for a soft centre in a narrow gap, and so a splitting of that size doesn't show a real distortion. A guest's move off its site may be false too. Orbitals are Kohn–Sham ones at the supercell's one k-point, which misses the band edges, and count from that functional's own valence-band top with no correction for the cell's charge, so they aren't transition levels. The nearest atoms needn't all be bonded.", "host_band_edges_on_r²SCAN's_structure_with_the_mean_potentials_aligned": {"r²SCAN": {"valence_band_top_eV": 0.0, "conduction_band_bottom_eV": 4.33}, "HSE06": {"valence_band_top_eV": -0.72, "conduction_band_bottom_eV": 4.71}}, "host_static_permittivity_in_r²SCAN_principal_values": [34.2, 39.5, 39.5], "r²SCAN": {"moments_and_shares": "within VASP's atomic spheres", "nearest_atoms_of_the_replaced_atom_Å": {"O": [2.03, 2.03, 2.03, 2.27, 2.28, 2.28]}, "by_charge": {"+2": {"nearest_atoms_Å": {"O": [1.9, 1.9, 1.9, 1.98, 1.98, 1.98]}, "guest_off_its_site_Å": 0.2, "largest_move_of_a_host_atom_Å": 0.22, "the_cell's_moment_μB": 0, "highest_filled_orbital": {"eV": -0.06, "percent_on_the_guest": 0}, "lowest_empty_orbital": {"eV": 4.37, "percent_on_the_guest": 0}}, "+1": {"is_settled": false, "nearest_atoms_Å": {"O": [1.89, 1.91, 1.91, 1.94, 1.99, 2.0]}, "guest_off_its_site_Å": 0.22, "largest_move_of_a_host_atom_Å": 0.22, "percent_of_the_trapped_carrier_on_the_guest": 0}}}, "HSE06": {"moments_and_shares": "Hirshfeld's and Voronoi's, in our DFT code", "nearest_atoms_of_the_replaced_atom_Å": {"O": [2.04, 2.04, 2.05, 2.28, 2.28, 2.29]}, "by_charge": {"+2": {"is_settled": false, "nearest_atoms_Å": {"O": [1.9, 1.9, 1.9, 1.98, 1.98, 1.99]}, "guest_off_its_site_Å": 0.22, "largest_move_of_a_host_atom_Å": 0.24, "the_cell's_moment_μB": 0, "highest_filled_orbital": {"eV": -0.08, "percent_on_the_guest": 0}, "lowest_empty_orbital": {"eV": 5.52, "percent_on_the_guest": 0}}}}, "DD-RSH-CAM": {"moments_and_shares": "Hirshfeld's and Voronoi's, in our DFT code", "nearest_atoms_of_the_replaced_atom_Å": {"O": [2.06, 2.06, 2.06, 2.28, 2.29, 2.3]}, "by_charge": {"+2": {"nearest_atoms_Å": {"O": [1.9, 1.9, 1.9, 1.97, 1.97, 1.98]}, "guest_off_its_site_Å": 0.24, "largest_move_of_a_host_atom_Å": 0.26, "the_cell's_moment_μB": 0, "highest_filled_orbital": {"eV": -0.07, "percent_on_the_guest": 0}, "lowest_empty_orbital": {"eV": 6.66, "percent_on_the_guest": 0}}, "+1": {"nearest_atoms_Å": {"O": [1.9, 1.9, 1.91, 1.96, 1.96, 1.98]}, "guest_off_its_site_Å": 0.25, "largest_move_of_a_host_atom_Å": 0.27, "the_cell's_moment_μB": 1, "moment_on_the_guest_μB": 0.0, "highest_filled_orbital": {"eV": 4.92, "percent_on_the_guest": 0}, "lowest_empty_orbital": {"eV": 6.68, "percent_on_the_guest": 0}}}}}, "structure": {"host": {"relaxed_in": "r²SCAN", "relaxed_by": "our DFT code", "cell": {"a": 5.137, "c": 13.801}, "sites": [["Li", "6a", 0, 0, 0], ["Ta", "6a", 0, 0, 0.2171], ["O", "18b", 0.0471, 0.3436, 0.286]], "starting_structure": "a measured one from the Crystallography Open Database"}, "defect_in_r²SCAN": {"supercell_vectors_Å": [[5.137, -8.898, 0.0], [-5.137, -8.898, 0.0], [-5.137, -2.966, -9.201]], "the_16_nearest_atoms_from_the_guest_by_charge_Å": {"+2": [["O", 1.71, -0.01, -0.82], ["O", -0.85, 1.49, -0.81], ["O", -0.87, -1.48, -0.81], ["O", 0.87, 1.19, 1.32], ["O", 0.6, -1.35, 1.32], ["O", -1.47, 0.16, 1.32], ["Ta", 0.0, 0.0, 2.88], ["Ta", 2.64, 1.5, 0.47], ["Ta", -0.02, -3.04, 0.47], ["Ta", -2.63, 1.53, 0.47], ["O", -3.21, 0.08, -0.88], ["O", 1.54, -2.82, -0.87], ["O", 1.67, 2.74, -0.87], ["Ta", 0.03, 2.96, -1.83], ["Ta", 2.55, -1.51, -1.83], ["Ta", -2.59, -1.46, -1.83]], "+1, not settled": [["O", -0.83, -1.47, -0.84], ["O", -0.83, 1.5, -0.82], ["O", 1.73, 0.0, -0.83], ["O", -1.41, 0.13, 1.33], ["O", 0.64, -1.35, 1.31], ["O", 0.9, 1.21, 1.31], ["Ta", -0.01, 0.01, 2.84], ["Ta", -0.01, -3.02, 0.45], ["Ta", -2.63, 1.55, 0.43], ["Ta", 2.65, 1.51, 0.45], ["O", -3.17, 0.04, -0.86], ["O", 1.57, -2.81, -0.88], ["O", 1.68, 2.76, -0.89], ["Ta", 2.56, -1.5, -1.84], ["Ta", -2.57, -1.48, -1.86], ["Ta", 0.04, 2.98, -1.85]]}}}, "notes": {"on all the methods": ["Charges from +2 to 0 were calculated, in a supercell of 80 atoms whose images lie 10.3 Å apart. There, at one mean-value k-point, away from Γ, VASP relaxed 24 defect structures with PBEsol, and then, with r²SCAN, the best at each charge that the defect held. A relaxation stops, often at its first step in the second functional, once it is predicted to gain under 4 meV more in the first or 8 meV in the second (16 after its first step), and that gain is counted. One that runs out of steps may have up to 50 meV left. The size correction (after Kumagai and Oba) uses a static permittivity of 34 to 39 by axis. Of the structures in PBEsol, 12 began from random distortions, at a charge of +2. Where PBEsol left other forms near the best there, the lowest few were relaxed in r²SCAN too. That stage found no clearly lower state that is counted.", "Only the nearest neighbours are listed, so longer bonds may be left out.", "Every value leaves out spin–orbit coupling, which in r²SCAN narrows the host's gap by 0.12 eV (3%).", "The host was relaxed with its symmetry kept. On a coarser k-mesh that both codes took, VASP's gap with the supercell's PAW files differs from our DFT code's in HSE06 by −0.098 eV (−1.8%), and in DD-RSH-CAM by −0.198 eV (−3.0%). The conduction-band bottom is set by our DFT code's gap, so depths below it from VASP's cells would change by as much against VASP's own.", "DD-RSH-CAM's share of exact exchange comes from the electronic permittivity in r²SCAN, and wasn't made self-consistent. Fitted to the screening in the random-phase approximation on r²SCAN's bands, its inverse range is 1.42 Å⁻¹.", "The search can still miss a lower structure. In 91 settled defects of a random sample, twelve further random starting structures at each charge that they held lowered the least energy at some Fermi level by over 0.1 eV in 11, in r²SCAN's first supercell. The median of those falls was 0.4 eV (17% of the gap), and the largest 1.9 eV. Counting unstable charges too, 27 of 424 states fell by over 0.1 eV. This record's values include no such further random structures.", "To scale any error here, 0.1 eV is 1.8% of this crystal's gap in HSE06. The tests and other runs of ours that the methods' notes cite mostly used earlier builds of the programs."], "on r²SCAN": ["Aligned by the mean electrostatic potential, HSE06's valence-band top lies 0.72 eV below r²SCAN's, and its conduction-band bottom 0.38 eV above r²SCAN's, whose gap is 4.33 eV with the supercell's settings. Unless it is said below, a deep level stays put while those edges move, so its depth changes by that edge's shift.", "With r²SCAN, VASP also relaxed the states that are stable or nearly so in a larger supercell, of 190 atoms whose images lie 13.7 Å apart, and corrected them likewise. That changed their energies by −0.06 eV at +2 and −0.11 eV at +1 with the electron trapped. The results include those changes, while the structures are the first cell's. Any other charge takes the change of the nearest one that was repeated without a trapped carrier. Counting from the valence-band top, the first cell alone gave (+2/+1) at 5.07 eV; (+1/0) not settled. Not all of that is settled.", "It isn't known whether the defect can turn negative.", "At a charge of +2, it has 6 O at 1.90 to 1.98 Å, where Li had 6 O at 2.04 to 2.28 Å. At a charge of +1 the defect has the localised electron. 35% of its orbital is on one Ta, with 44% in all on four more Ta, up to 5.4 Å away. The first Ta's 6 bonds to O, of 1.87 to 2.19 Å, change by between −0.01 and +0.08 Å.", "The following capture's numbers are only for information, and aren't settled, since the energy of one of its two charges isn't. At a charge of +1 the defect can capture a hole from the valence-band top, which frees 5.02 eV. The atoms then move, by 1.3 amu^½ Å in mass-weighted distance, and give 0.46 eV to phonons, so the emission peaks at 4.56 eV. That relaxation includes its change of −0.19 eV from the first supercell to the larger one in r²SCAN. Of the first supercell's 0.65 eV, 0.39 eV is the correction for the cell's size, mostly for the ions' polarisation beyond it. The motion and its forces are only those within the cell. By the forces that set off that motion, the phonons' mean energy is 85 meV, and so the Huang–Rhys factor is 5.4. That makes the band 0.47 eV wide at half its height in the cold, and 0.48 eV at 300 K. The two states' parabolas cross 11.3 eV up, which is the classical barrier to capture without light. Any error in HSE06's gap passes into these energies.", "At a charge of +1 the electron is loosely trapped. In our tests such ones came out up to 1.1 eV deeper than in HSE06, so that charge's energy and levels aren't settled. Whether a charge more negative than +1 is stable isn't known, since that turns on an energy that this method can't give.", "These numbers aren't settled, and are only for information. With the Fermi level at the valence-band top, the formation energy came out at −3.04 eV at a charge of +1 and 2.38 eV or less at 0. A bound isn't a run's energy, but that of the next charge with a weakly bound carrier added. A localised carrier's energy is from an orbital of the distorted cell without it, and moves with its band edge from r²SCAN to HSE06. Counted from the valence-band top, the runs put the level (+2/+1) at 5.02 eV.", "O₂ is taken as no richer than at 1000 K and 1 bar, and all else is at 0 K. With the Fermi level less than 4.03 eV above the valence-band top its energy is below zero, so it would form until it had pushed the Fermi level back.", "In such a compound of Ta, HSE06's gap may be too wide as well as too narrow, and the levels' depths err with it. The edges' error also passes into the formation energies of charged states, and of those with a shallow or localised carrier.", "The chemical potentials rest on energies at 0 K in r²SCAN, by our DFT code, of the elements, the host and any competing phases, each relaxed within its symmetry and searched for lower magnetic states in small cells. Those phases were picked from lists of known and predicted crystals by earlier calculations and learned potentials' estimates, so one may have been missed. Unmeasured cells that seem to be only the host with a little of the guest weren't counted.", "The formation energy depends only on the difference between the two chemical potentials, and other pairs may give the same.", "The potentials depend on a compound of which our lists have no measured structure. If it isn't really so stable, the defect would usually cost less."], "on HSE06": ["Our DFT code then relaxed the perfect cell and two of the defect's structures in HSE06, on the same lattice. The perfect cell's atoms moved by up to 0.02 Å, which gained 0.08 eV, and the defect's structures were given the same moves beforehand. The valence-band top and the gap of 5.43 eV are HSE06's by our DFT code for the crystal's own cell, whose atoms were relaxed likewise, but on a k-mesh and with its symmetry kept. That narrowed the gap by 0.01 eV.", "At each structure's end our DFT code searched for a lower electronic state, with the net spin free. The atoms were held in that search, so it can miss a state that is lower only once they have moved. For the states that count it found none more than 0.03 eV lower.", "With r²SCAN, VASP also relaxed the states that are stable or nearly so in a larger supercell, of 190 atoms whose images lie 13.7 Å apart, and corrected them likewise. That changed their energies by −0.06 eV at +2 and −0.11 eV at +1. HSE06 wasn't run in that cell, and its energies at those charges are given the same changes. Any other charge takes the change of the nearest one that was repeated without a trapped carrier. Where its own electron is spread and not trapped, that state takes the change of the one without it.", "As the Fermi level rises through the gap, the defect's charge seems to go from +2 to +1, then 0. (+2/+1) isn't settled: at a charge of +1, the study in r²SCAN, with self-interaction taken out, traps its electron, and the hybrid binds it less than that study does, and by under 0.6 eV if at all, starting from a structure from that study. (+1/0) isn't settled: at a charge of +1, the study in r²SCAN, with self-interaction taken out, traps its electron, and the hybrid binds it less than that study does, and by under 0.6 eV if at all, starting from a structure from that study. It isn't known whether the defect can turn negative.", "Counting from the valence-band top, the study from r²SCAN's energies, in HSE06's gap of 5.44 eV on r²SCAN's structure, has (+2/+1) at 5.02 eV; (+1/0) not settled. That study's energy at a charge of +1 isn't plain r²SCAN's, whose self-interaction tends to spread a carrier. The trapped electron's energy is taken from its orbital, as calculated in the same structure without that carrier. Not all of that study's levels are settled.", "At a charge of +2, it has 6 O at 1.90 to 1.99 Å, where Li had 6 O at 2.05 to 2.29 Å.", "The defect's own relaxation in HSE06 gained 0.02 eV at +2. With self-interaction taken out, the study in r²SCAN traps an electron 0.42 eV from the conduction-band bottom, at a charge of +1. Methods can differ by half an eV or more on such a carrier, even on one structure.", "These further numbers aren't settled. A state at a charge of +1 isn't counted, since a carrier is bound less than in r²SCAN with its self-interaction taken out. If it is counted, then by HSE06's own states, at +2 and +1, (+2/+1) lies 0.23 eV below the conduction-band bottom. The energy of so spread an electron depends on the cell. At its one k-point, the perfect crystal's lowest empty level lies 0.20 eV above the conduction-band bottom, and the electron gains up to 0.16 eV by exchange with itself.", "In such a compound of Ta, HSE06's gap may be too wide as well as too narrow, and the levels' depths err with it."], "on DD-RSH-CAM": ["Our DFT code then relaxed the perfect cell and two of the defect's structures in DD-RSH-CAM, on the same lattice. The perfect cell's atoms moved by up to 0.04 Å, which gained 0.30 eV, and the defect's structures were given the same moves beforehand. The valence-band top and the gap of 6.54 eV are DD-RSH-CAM's by our DFT code for the crystal's own cell, whose atoms were relaxed likewise, but on a k-mesh and with its symmetry kept. That narrowed the gap by 0.01 eV. DD-RSH-CAM's share of exact exchange falls from 100% at short range to 22% at long range, which is the inverse of the crystal's electronic permittivity, and is half way between at 0.3 Å. Where a band edge is made of d levels whose shell isn't full, DD-RSH-CAM's gap can be far too wide: by 1 to 3 eV in the monoxides from MnO to NiO (Liu et al., 2020, J. Phys.: Condens. Matter 32, 015502). In our tests it is 0.7 eV too wide in TiO₂, whose shell is empty, and in LiCoO₂, whose cobalt has no moment, it is 6.5 eV where HSE06 gives 4.2.", "At each structure's end our DFT code searched for a lower electronic state, with the net spin free. The atoms were held in that search, so it can miss a state that is lower only once they have moved. For the states that count it found none more than 0.03 eV lower.", "With r²SCAN, VASP also relaxed the states that are stable or nearly so in a larger supercell, of 190 atoms whose images lie 13.7 Å apart, and corrected them likewise. That changed their energies by −0.06 eV at +2 and −0.11 eV at +1. DD-RSH-CAM wasn't run in that cell, and its energies at those charges are given the same changes. Any other charge takes the change of the nearest one that was repeated without a trapped carrier. Where its own electron is spread and not trapped, that state takes the change of the one without it.", "As the Fermi level rises through the gap, the defect's charge goes from +2 to +1, then 0. (+2/+1) lies 5.91 eV above the valence-band top and 0.63 eV below the conduction-band bottom. (+1/0) isn't settled: at a charge of 0, a further electron may well be held like the one before it, but this method can't show by how much. It isn't known whether the defect can turn negative.", "Counting from the valence-band top, the study from r²SCAN's energies, in HSE06's gap of 5.4 eV, has (+2/+1) at 5.02 eV; (+1/0) not settled. That puts (+2/+1) 0.42 eV below HSE06's conduction-band bottom. That study's energy at a charge of +1 isn't plain r²SCAN's, whose self-interaction tends to spread a carrier. The trapped electron's energy is taken from its orbital, as calculated in the same structure without that carrier. Not all of that study's levels are settled.", "At a charge of +2, it has 6 O at 1.90 to 1.98 Å, where Li had 6 O at 2.06 to 2.29 Å. At a charge of +1, with one unpaired electron and 62% of the atoms' spin on one Ta, it has 6 O at 1.90 to 1.98 Å, where Li had 6 O at 2.06 to 2.29 Å, and lies 0.3 Å off the site.", "The defect's own relaxation in DD-RSH-CAM gained 0.06 eV at +2 and 0.18 eV at +1. With self-interaction taken out, the study in r²SCAN traps an electron 0.42 eV from the conduction-band bottom, at a charge of +1. Methods can differ by half an eV or more on such a carrier, even on one structure.", "At a charge of +1 the defect can capture a hole from the valence-band top, which frees 5.91 eV. The atoms then move, by 1.3 amu^½ Å in mass-weighted distance, and give 0.79 eV to phonons, so the emission peaks at 5.13 eV. Of that relaxation, 0.24 eV is the correction for the cell's size, mostly for the ions' polarisation beyond it. The motion and its forces are only those within the cell. By the forces that set off that motion, the phonons' mean energy is 100 meV, and so the Huang–Rhys factor is 7.9. That makes the band 0.66 eV wide at half its height in the cold, and 0.67 eV at 300 K. The two states' parabolas cross 8.4 eV up, which is the classical barrier to capture without light. Any error in DD-RSH-CAM's gap passes into these energies. Stiff modes rule the phonons' mean energy, so the Huang–Rhys factor is a lower bound. This hybrid's light, as it's calculated here, wasn't checked against measurement."]}, "run_times": ["HSE06 single point, with a search for lower states, in our DFT code (80 atoms): 482 s on 8 vCPUs (AMD EPYC).", "HSE06 relaxation, with a search for lower states, in our DFT code, 3 runs (80 atoms): 239 to 2,085 s each on 8 vCPUs (AMD EPYC, Intel Xeon).", "HSE06 band edges of the host in our DFT code (10 atoms): 16 s on 16 vCPUs (AMD EPYC).", "HSE06 relaxation of the host's own cell in our DFT code (10 atoms): 72 s on 8 vCPUs (Intel Xeon).", "HSE06 band edges of the host in our DFT code (10 atoms): 183 s on 8 vCPUs (Intel Xeon).", "DD-RSH-CAM single point, with a search for lower states, in our DFT code, 2 runs (80 atoms): 380 to 613 s each on 8 vCPUs (AMD EPYC, Intel Xeon).", "DD-RSH-CAM relaxation, with a search for lower states, in our DFT code, 3 runs (80 atoms): 610 to 4,567 s each on 8 vCPUs (AMD EPYC, Intel Xeon).", "DD-RSH-CAM band edges of the host in our DFT code (10 atoms): 32 s on 16 vCPUs (AMD EPYC).", "DD-RSH-CAM relaxation of the host's own cell in our DFT code (10 atoms): 115 s on 8 vCPUs (AMD EPYC).", "DD-RSH-CAM band edges of the host in our DFT code (10 atoms): 120 s on 8 vCPUs (AMD EPYC).", "HSE06 single point of a reference in our DFT code, 2 runs (1 atoms): 10 to 11 s each on 8 vCPUs (AMD EPYC).", "r²SCAN single point, with a search for lower states, in our DFT code, 3 runs (80 atoms): 71 to 86 s each on 8 vCPUs (AMD EPYC, Intel Xeon).", "r²SCAN single point of a reference in our DFT code, 2 runs (1 atoms): 3 s each on 8 vCPUs (AMD EPYC)."]}